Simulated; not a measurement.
{"formula": "HoPtAl", "space_group": "Pnma", "property": "relaxed structure and formation energy", "method": {"name": "r²SCAN", "program": "our DFT code", "known_error": "On compounds of trivalent lanthanides with 4f in the core in our tests, it missed measured volumes by 1.5% and five formation enthalpies by 0.1 eV per atom on average. Its competing phases and elements may have used one too. Put on one zero, their energies agreed within 0.13 meV per atom in nine of ten, but about one magnetic run in fifty ended in another state."}, "notes": ["A learned potential took the relaxation's first steps, and DFT finished it. No distortion of lower symmetry was looked for, except any that an order of spins or orbitals brings, so the crystal may be unstable against one.", "The values with spin–orbit coupling rest on a further run, with no atom moved. All the others leave it out. In our tests on six compounds, our DFT code and VASP differed by 0.01 eV per atom on average in the coupling's effect on the formation energy. The coupling's change in the states at the Fermi level is from a coarse mesh of k-points, which in our tests left it up to 0.06 per eV per atom off.", "The hull is built from a list of measured and predicted phases of these elements, in the same method. Most of those were relaxed by a learned potential and then loosely by DFT, which in a few left the potential's cell as it was.", "The states at the Fermi level are averaged over about 0.1 eV.", "The formation energy is relative to hcp Ho (taken without spin, though weak 5d moments would lower it by about 20 meV per atom), fcc Pt and fcc Al.", "Ho is calculated as trivalent, with its 4f electrons held in the core, so their moment and levels are left out. Its PAW file is pslibrary's, regenerated with an added f projector that was set by agreement with VASP.", "Holding 4f in the core leaves false steps in formation energy from one lanthanide to the next. The energy above the hull mostly cancels these steps. A frozen 4f shell overstates the lanthanides' contraction. In our r²SCAN tests against measured cells, insulators' volumes were typically 2% too large with Pr or Nd and 1 to 2% too small with Dy to Tm, against 0.5% too large with Y, La or Lu.", "Its values with spin–orbit coupling are our DFT code's without it, plus the changes that VASP finds in r²SCAN, since our DFT code can't add it with our PAW files that hold 4f electrons in the core."], "caution": "Some of these results are doubtful; see the notes after them.", "values": {"formation_energy_eV_per_atom": -1.274, "energy_above_hull_meV_per_atom": 0, "band_gap_eV": 0.0, "states_at_fermi_level_per_eV_per_atom": 0.42, "unenhanced_sommerfeld_coefficient_mJ_per_K2_per_mol_of_atoms": 1.0, "density_g_per_cm3": 11.12, "volume_Å3_per_atom": 19.27, "magnetic_order_without_4f_moments": "none", "formation_energy_with_spin_orbit_eV_per_atom": -1.261, "band_gap_with_spin_orbit_eV": 0.0, "states_at_fermi_level_with_spin_orbit_per_eV_per_atom": 0.43, "dimensions_of_bonding": 3, "is_polar": false, "nearest_neighbours_Å": {"Pt–Al": 2.58, "Ho–Pt": 2.83}, "neighbours": {"Ho": "5 Pt (1 at 2.83, 2 at 3.01 and 2 at 3.05 Å), 6 Al at 3.05 to 3.26 Å and 4 Ho (2 at 3.57 and 2 at 3.58 Å)", "Pt": "4 Al (1 at 2.58, 1 at 2.61 and 2 at 2.66 Å) and 5 Ho (1 at 2.83, 2 at 3.01 and 2 at 3.05 Å)", "Al": "4 Pt (1 at 2.58, 1 at 2.61 and 2 at 2.66 Å), 6 Ho at 3.05 to 3.26 Å and 2 Al at 3.11 Å [distorted cuboctahedron]"}, "shortest_distances_of_other_pairs_Å": {"Pt–Pt": 3.98}, "lowest_mixture_of_other_formulas": [{"formula": "HoPtAl2", "space_group": "Cmcm", "share_of_atoms": 0.667, "formation_energy_eV_per_atom": -1.088, "structure_is_by_analogy": true}, {"formula": "HoPt", "space_group": "Pnma", "share_of_atoms": 0.333, "formation_energy_eV_per_atom": -1.426, "structure_is_from": "the Materials Project"}], "energy_above_that_mixture_meV_per_atom": -74}, "structure": {"cell": {"a": 6.84, "b": 4.39, "c": 7.7}, "sites": [["Ho", "4c", 0.0294, 0.25, 0.181], ["Pt", "4c", 0.2714, 0.25, 0.8828], ["Al", "4c", 0.144, 0.25, 0.5634]], "relaxed_in": "r²SCAN", "before_relaxation": {"source": "a calculated one from the Materials Project", "space_group": "Pnma", "cell": {"a": 6.857, "b": 4.384, "c": 7.701}, "sites": [["Ho", "4c", 0.0288, 0.25, 0.1811], ["Pt", "4c", 0.2718, 0.25, 0.8826], ["Al", "4c", 0.1435, 0.25, 0.5637]]}}, "notes_on_the_results": {"notes": ["Learned potentials relaxed some other structures of this formula and put them higher, and DFT didn't calculate them, so one may still be lower. The nearest is in space group P-62m, and is estimated to lie about 25 meV per atom higher.", "The relaxed crystal is itself among the listed phases, one from the Materials Project, and the Materials Project or the COD lists a sample in its space group.", "No lower state came from starting with parallel spins."]}, "run_times": {"relaxation_and_ground_state": ["The learned potential PET-OMat, first guess at the structure, which DFT may not use (12 atoms): 15 s on 4 vCPUs (AMD EPYC).", "Our DFT code, r²SCAN single point, 4 runs (12 atoms): from 10 s (144 k-points, light settings) to 20 s (144 k-points, spin-polarised, light settings) on 4 vCPUs (AMD EPYC), summing to 62 s.", "Our DFT code, r²SCAN single point (12 atoms, 400 k-points): 10 s on 16 vCPUs (AMD EPYC).", "Our DFT code, r²SCAN relaxation, 2 runs (12 atoms): 12 s (400 k-points, 4 steps) and 14 s (168 k-points, 6 steps) on 16 vCPUs (AMD EPYC).", "Our DFT code, r²SCAN single point with band energies (12 atoms, 210 k-points, bands at 184 k-points): 13 s on 16 vCPUs (AMD EPYC)."]}}